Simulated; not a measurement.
{"material": "amorphous SiO₂/largely crystalline HfO₂ with an oxide layer of 75% Gd and 25% Ba", "family": "dipole layers between amorphous silica and largely crystalline hafnia", "design": {"dopant": "Ba", "codopant": "Gd", "share": 75}, "added_cations_1e14_per_cm2": {"Ba": 1.81, "Gd": 5.44}, "method": "Learned potentials made this structure. NEP89 quenched the two films, and PET-MAD relaxed them, and then, with every mass set to 25 u, melted the middle of the stack at 5000 K, held it at 3200 K for 4.5 ps, cooled it to 1400 K in 9 ps and then to 100 K, and relaxed it. r²SCAN in VASP at 420 eV (PAW, Γ point, dipole correction) then relaxed it for up to 12 steps, towards 0.12 eV/Å. Atoms tagged 0 stayed where the potentials put them, and those tagged 2 moved as one body. A threshold shift is the vacuum step of a blank, which is the same stack with a layer of HfO₂, less this stack's. The learned potential is poor for open 4f shells, so it melted Y in place of Gd, and only the DFT relaxation tells the two apart. There Gd is trivalent, with its 4f electrons held in the core, so their levels are left out of the gap. Our DFT code has no PAW file of Eu, Gd or Yb with 4f in the core, so VASP calculated these cells. The undoped ones are our DFT code's.", "check_against_measurements": "This method missed its check: for six elements, differences between mean shifts were 0.32 V off, where 0.25 was allowed and predicting no change gives 0.44. That supports a large change's direction, and not its size. The other quantities are unchecked. No measured shift was compared for Ba. Measured with Gd alone, in other stacks: about −0.35 V from a cap of unknown dose, though +0.11 V without the gate's silicon overlayer (Caraveo-Frescas et al., Applied Physics Letters, 2012).", "limits": "There is no silicon channel, gate metal or fixed charge, and the layer was put at the interface by hand. The potentials have no explicit long-range electrostatics. PET-MAD's energies favour large dipoles more than r²SCAN's do, so it probably exaggerates differences between layers. The slab's free faces can set its gap. The melt's height is fixed by an assumed volume for each oxide, which the added thickness mostly repeats.", "note": "This is one small glass. Its step scatters from glass to glass by 0.6 to 1.2 V, depending on the layer, so only the mean of many is a prediction. A state's shares are of its weight inside VASP's PAW spheres, and another division would give other shares.", "zero_of_the_shifts": "The blank only adds HfO₂ to HfO₂, which should shift nothing, yet its vacuum step lies 0.26 ± 0.05 V from that of the stack with no layer, for an unknown cause. So the zero of these shifts is unsure by about that much, and those from the blank were mostly more negative than the measured ones.", "threshold_shift_of_all_cells_V": {"mean": -0.857, "standard_error": 0.074, "cells": 128, "mean_from_the_stack_with_no_layer": -0.592}, "r2SCAN": {"vacuum_step_hafnia_less_silica_eV": 1.129, "slab_gap_eV": 3.273, "highest_filled_state_shares": {"O": 0.93, "Si": 0.0, "Hf": 0.07, "Ba": 0.0, "Gd": 0.0}, "lowest_empty_state_shares": {"O": 0.57, "Si": 0.38, "Hf": 0.0, "Ba": 0.02, "Gd": 0.04}, "threshold_shift_V": -3.035, "largest_force_left_eV_per_angstrom": 0.596, "dopants": {"Ba": {"effective_coordination_number": 5.62, "oxygen_bond_angstrom": 2.705, "share_of_its_oxygens_on_Si": 0.93, "share_of_its_oxygens_on_Hf": 0.14}, "Gd": {"effective_coordination_number": 4.97, "oxygen_bond_angstrom": 2.261, "share_of_its_oxygens_on_Si": 0.62, "share_of_its_oxygens_on_Hf": 0.33}}, "Si_O_Si_bridges": 39, "oxygens_on_one_Si": 18, "O_O_bonds": 0}, "structure_from_the_learned_potentials": {"cell_angstrom": [10.5, 10.5, 30.0], "elements": "O O O O O Si O Si O O O O Si O Si O Si O Si O O O O Si O Si Si Si O Si O O O Si O Si Si O Si Si O O Si O O Si O Si O O O O O O O Si Si O O O O Si O O O O O O Si O O Si O Hf O O O O Hf Hf O O Hf O O Hf O O Hf O Hf O O O O O Hf O Hf O O O O O O O Hf O O O Hf Hf Hf O O Hf O Hf Hf O O O Hf Hf Hf O O O O O O Hf Hf Hf O O Hf O O O O O O Hf O O O Ba Gd O O O Ba O O O Gd Gd Gd O Gd Gd O", "tags": "0001011101010110011000000001011011100000001011011100110001011111101111011222212112112211212122221211222212212112211212122211112221121112111112121111111111111111111", "positions_angstrom": [[1.98, 3.914, 8.248], [7.871, 2.614, 8.366], [5.545, 5.747, 6.87], [4.535, 7.816, 10.306], [4.013, 0.08, 6.29], [0.882, 1.34, 12.526], [3.837, 2.919, 10.954], [0.893, 5.971, 11.718], [9.98, 6.447, 5.488], [10.497, 2.708, 12.411], [4.756, 4.007, 8.638], [6.074, 0.539, 12.151], [0.583, 4.335, 8.978], [6.781, 9.273, 10.463], [9.463, 8.889, 17.346], [0.914, 9.46, 9.228], [7.845, 2.907, 6.751], [1.347, 5.261, 13.096], [2.079, 10.499, 9.957], [8.814, 4.104, 6.23], [8.344, 1.584, 5.916], [6.611, 7.559, 8.547], [1.002, 4.284, 5.834], [5.262, 9.753, 6.906], [1.362, 9.98, 6.714], [8.335, 0.04, 6.438], [10.143, 5.045, 6.329], [8.846, 2.752, 12.537], [5.351, 8.254, 6.283], [5.948, 6.974, 13.056], [2.305, 1.383, 13.27], [2.798, 0.661, 8.542], [2.046, 7.221, 11.431], [6.864, 9.65, 12.087], [2.111, 10.343, 20.301], [9.176, 7.733, 6.127], [5.084, 4.227, 7.068], [10.095, 8.07, 7.424], [2.203, 3.553, 6.66], [0.196, 9.522, 7.779], [6.27, 3.27, 6.5], [4.989, 9.603, 8.493], [5.628, 1.586, 15.666], [9.394, 0.018, 7.693], [8.372, 2.218, 10.974], [4.481, 4.175, 10.245], [2.123, 1.965, 6.355], [3.619, 6.856, 11.211], [8.33, 9.513, 12.706], [6.383, 0.354, 14.929], [6.756, 10.362, 6.777], [8.835, 9.25, 5.509], [3.513, 9.542, 15.126], [5.86, 8.614, 12.899], [10.26, 2.956, 9.15], [2.582, 0.539, 6.942], [6.294, 7.138, 7.0], [0.064, 0.29, 13.488], [7.734, 7.048, 6.319], [4.395, 6.542, 12.614], [5.957, 4.313, 10.971], [7.398, 5.002, 11.347], [8.305, 4.668, 10.0], [3.571, 5.478, 10.394], [3.3, 10.165, 10.916], [10.331, 5.324, 7.931], [8.213, 4.262, 12.534], [0.85, 5.02, 10.398], [8.724, 3.11, 9.663], [10.019, 6.759, 11.914], [3.7, 4.014, 6.252], [5.728, 8.509, 9.514], [0.054, 2.104, 18.923], [1.768, 7.396, 22.984], [5.265, 0.713, 24.512], [0.017, 1.027, 22.685], [5.264, 3.52, 24.45], [1.911, 7.338, 20.766], [8.768, 2.146, 22.979], [5.424, 1.205, 19.109], [7.3, 7.554, 18.696], [1.765, 0.714, 24.507], [3.687, 3.831, 20.358], [8.249, 8.547, 16.292], [5.269, 8.774, 24.458], [5.269, 7.397, 22.988], [7.054, 0.137, 19.814], [9.171, 9.771, 18.677], [3.518, 10.062, 24.083], [2.797, 8.158, 18.33], [0.019, 10.064, 24.081], [1.642, 5.966, 16.486], [3.517, 1.028, 22.692], [8.768, 5.961, 24.509], [5.263, 5.96, 24.511], [7.022, 8.805, 22.506], [1.918, 1.216, 18.996], [0.017, 6.28, 22.689], [8.687, 1.173, 18.901], [5.196, 7.881, 20.848], [1.766, 5.96, 24.505], [3.517, 6.28, 22.689], [1.764, 3.521, 24.444], [7.017, 6.281, 22.696], [0.16, 5.218, 19.186], [3.511, 3.55, 22.494], [0.015, 4.81, 24.074], [8.701, 1.664, 16.904], [0.017, 8.801, 22.503], [8.786, 2.282, 20.757], [10.413, 3.6, 20.39], [3.513, 4.81, 24.075], [5.266, 2.146, 22.982], [3.642, 2.297, 18.973], [5.405, 4.868, 20.281], [7.019, 10.063, 24.087], [5.362, 2.319, 20.862], [1.766, 2.145, 22.976], [6.947, 8.659, 20.307], [1.771, 8.772, 24.453], [8.766, 3.522, 24.448], [0.012, 3.551, 22.491], [8.878, 6.356, 19.261], [1.693, 6.436, 18.371], [4.005, 9.409, 17.143], [10.14, 7.483, 17.911], [7.015, 3.554, 22.496], [7.018, 1.031, 22.698], [8.769, 8.773, 24.461], [6.316, 6.386, 14.456], [5.198, 0.864, 17.095], [7.016, 4.811, 24.08], [6.971, 3.77, 20.415], [3.248, 8.685, 20.355], [10.263, 9.907, 16.377], [8.772, 0.714, 24.509], [8.082, 3.576, 16.627], [2.862, 5.078, 19.154], [8.651, 4.84, 20.614], [4.584, 9.908, 19.139], [7.039, 2.546, 18.728], [3.526, 8.804, 22.502], [9.125, 4.799, 15.541], [8.769, 7.4, 22.989], [6.972, 6.493, 11.827], [0.6, 8.238, 14.205], [8.369, 1.975, 13.807], [3.525, 3.908, 13.543], [0.272, 6.129, 14.898], [8.597, 7.578, 20.854], [6.343, 3.037, 15.892], [0.945, 0.667, 11.006], [5.482, 1.327, 9.859], [7.787, 5.085, 17.97], [1.768, 2.78, 20.774], [2.264, 0.293, 17.283], [10.4, 8.817, 12.299], [6.861, 6.894, 16.559], [4.292, 0.129, 13.398], [5.136, 7.934, 16.819], [8.527, 0.132, 14.921], [1.464, 10.151, 15.189], [4.357, 1.88, 14.724]]}, "structure_after_r2SCAN": {"cell_angstrom": [10.5, 10.5, 30.0], "elements": "O O O O O Si O Si O O O O Si O Si O Si O Si O O O O Si O Si Si Si O Si O O O Si O Si Si O Si Si O O Si O O Si O Si O O O O O O O Si Si O O O O Si O O O O O O Si O O Si O Hf O O O O Hf Hf O O Hf O O Hf O O Hf O Hf O O O O O Hf O Hf O O O O O O O Hf O O O Hf Hf Hf O O Hf O Hf Hf O O O Hf Hf Hf O O O O O O Hf Hf Hf O O Hf O O O O O O Hf O O O Ba Gd O O O Ba O O O Gd Gd Gd O Gd Gd O", "tags": "0001011101010110011000000001011011100000001011011100110001011111101111011222212112112211212122221211222212212112211212122211112221121112111112121111111111111111111", "positions_angstrom": [[1.98, 3.914, 8.248], [7.871, 2.614, 8.366], [5.545, 5.747, 6.87], [4.394, 7.672, 10.066], [4.013, 0.08, 6.29], [0.812, 1.628, 12.261], [3.916, 2.591, 10.76], [0.805, 6.021, 11.68], [9.98, 6.447, 5.488], [10.477, 3.026, 12.241], [4.756, 4.007, 8.638], [6.161, 0.584, 11.853], [0.583, 4.335, 8.978], [6.727, 9.189, 10.392], [9.633, 8.859, 16.843], [0.914, 9.46, 9.228], [7.845, 2.907, 6.751], [1.326, 5.447, 13.083], [2.056, 10.578, 9.912], [8.814, 4.104, 6.23], [8.344, 1.584, 5.916], [6.611, 7.559, 8.547], [1.002, 4.284, 5.834], [5.262, 9.753, 6.906], [1.362, 9.98, 6.714], [8.335, 0.04, 6.438], [10.143, 5.045, 6.329], [8.867, 3.063, 12.514], [5.351, 8.254, 6.283], [5.785, 7.016, 12.854], [2.157, 1.628, 13.119], [2.798, 0.661, 8.542], [1.91, 7.217, 11.164], [6.863, 9.653, 11.976], [2.387, 10.368, 19.736], [9.176, 7.733, 6.127], [5.084, 4.227, 7.068], [10.095, 8.07, 7.424], [2.203, 3.553, 6.66], [0.196, 9.522, 7.779], [6.27, 3.27, 6.5], [4.989, 9.603, 8.493], [5.656, 1.84, 15.224], [9.394, 0.018, 7.693], [8.356, 2.367, 11.014], [4.416, 4.007, 10.273], [2.123, 1.965, 6.355], [3.466, 6.796, 11.057], [8.374, 9.549, 12.466], [6.516, 0.74, 14.419], [6.756, 10.362, 6.777], [8.835, 9.25, 5.509], [3.628, 9.8, 14.576], [5.915, 8.646, 12.852], [10.26, 2.956, 9.15], [2.582, 0.539, 6.942], [6.294, 7.138, 7.0], [-0.082, 0.532, 13.08], [7.734, 7.048, 6.319], [4.191, 6.746, 12.498], [5.893, 4.21, 10.968], [7.259, 5.069, 11.205], [8.193, 4.729, 9.869], [3.475, 5.282, 10.499], [3.075, 10.044, 10.996], [10.331, 5.324, 7.931], [8.17, 4.523, 12.425], [0.742, 5.025, 10.396], [8.72, 3.182, 9.655], [9.947, 6.852, 11.879], [3.7, 4.014, 6.252], [5.65, 8.445, 9.486], [0.235, 2.039, 18.377], [1.991, 7.486, 22.307], [5.488, 0.803, 23.834], [0.24, 1.116, 22.008], [5.487, 3.61, 23.772], [2.164, 7.35, 19.984], [8.991, 2.236, 22.302], [5.612, 1.239, 18.57], [7.514, 7.406, 18.134], [1.988, 0.803, 23.83], [3.952, 3.897, 19.718], [8.593, 8.378, 15.665], [5.492, 8.863, 23.781], [5.492, 7.487, 22.311], [7.211, 0.204, 19.34], [9.06, 9.645, 18.152], [3.741, 10.152, 23.406], [3.129, 8.179, 17.655], [0.242, 10.154, 23.404], [1.82, 6.048, 15.993], [3.74, 1.117, 22.014], [8.991, 6.051, 23.832], [5.486, 6.049, 23.834], [7.244, 8.895, 21.829], [2.133, 1.279, 18.5], [0.24, 6.369, 22.012], [8.847, 1.146, 18.387], [5.454, 7.928, 20.192], [1.989, 6.05, 23.828], [3.74, 6.37, 22.012], [1.987, 3.61, 23.767], [7.24, 6.371, 22.019], [0.426, 5.224, 18.618], [3.734, 3.64, 21.817], [0.238, 4.899, 23.397], [8.858, 1.677, 16.42], [0.24, 8.89, 21.826], [8.952, 2.354, 20.112], [10.615, 3.617, 19.772], [3.736, 4.9, 23.398], [5.489, 2.236, 22.305], [3.854, 2.344, 18.391], [5.64, 4.932, 19.61], [7.242, 10.153, 23.41], [5.581, 2.446, 20.218], [1.989, 2.235, 22.298], [7.214, 8.7, 19.652], [1.994, 8.861, 23.776], [8.989, 3.612, 23.771], [0.235, 3.641, 21.814], [9.143, 6.326, 18.763], [1.959, 6.52, 17.952], [4.251, 9.505, 16.508], [10.394, 7.497, 17.378], [7.238, 3.644, 21.819], [7.24, 1.121, 22.021], [8.992, 8.862, 23.784], [6.073, 6.118, 14.124], [5.308, 0.959, 16.572], [7.238, 4.901, 23.403], [7.239, 3.874, 19.69], [3.546, 8.738, 19.694], [10.392, 10.038, 16.052], [8.995, 0.804, 23.832], [8.155, 3.54, 16.134], [3.175, 5.084, 18.393], [8.939, 4.905, 20.163], [4.84, 9.917, 18.527], [7.225, 2.467, 18.115], [3.749, 8.894, 21.824], [8.969, 5.159, 15.346], [8.992, 7.489, 22.312], [6.735, 6.566, 11.544], [0.769, 8.541, 13.829], [8.534, 2.44, 13.916], [3.566, 4.768, 14.513], [0.141, 6.551, 14.729], [8.869, 7.661, 20.216], [6.281, 3.32, 15.614], [0.982, 1.059, 10.705], [5.796, 1.378, 9.602], [8.004, 4.822, 17.764], [1.992, 2.857, 20.119], [2.477, 0.376, 16.805], [10.511, 8.959, 11.929], [7.1, 6.778, 16.054], [4.186, 0.612, 12.873], [5.572, 8.232, 16.062], [8.628, 0.237, 14.57], [1.579, 10.464, 14.79], [4.354, 2.24, 14.37]]}, "run_times": ["melt and quench of 2 cells with the learned potential PET-MAD, 64 runs (163 atoms): 2,073 to 5,103 s each on 4 vCPUs (AMD EPYC, Intel Xeon).", "r²SCAN relaxation in VASP, 128 runs (163 atoms): 1,079 to 4,768 s each on 16 vCPUs (AMD EPYC, Intel Xeon).", "HSE06 single point in VASP, 4 runs (163 atoms): 1,829 to 2,457 s each on 16 vCPUs (AMD EPYC, Intel Xeon)."]}